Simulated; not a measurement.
{"property": "capture of carriers at a defect's level", "host": "bixbyite In₂O₃", "formula": "In2O3", "space_group": "Ia-3", "defect": "N on a site of O next to an interstitial H", "symbol": "N_O–H_i", "level": "(+1/0)", "method": "Every value is calculated by DFT, and not measured, in our plane-wave PAW DFT code. Each is under its method's name: the screened hybrid HSE06; DD-r²SCAN, which is r²SCAN with a share of 1/ε∞ = 0.232 of unscreened exact exchange; the middle-range hybrid HISS; or plain r²SCAN, whose gap is too narrow. The cell has 160 sites, on r²SCAN's lattice, with one mean-value k-point and smooth cutoffs centred on 510 eV (HSE06 and HISS) and 540 eV (DD-r²SCAN and r²SCAN). Each charge's start came from a search of many sites, shapes and spins in r²SCAN and HSE06, on an earlier build. HSE06 relaxed those starts. To find two states that a downhill path joins, one charge's structure is then given the other charge and relaxed. Each method relaxed both states at those spins, and followed each along the line through the minima, with closed shells kept unpolarised. Lower electronic states were searched for at both minima's structures, and not at the other points. The points take a looser SCF tolerance than the default, which moved a test's energy by under 0.2 meV. Where the carrier leaves its orbital on the defect, the difference of the two curves is extended as a straight line. Levels have Kumagai and Oba's correction (Phys. Rev. B 89, 195205), and count from that method's own band edges. The ions beyond the cell are added, as a second vibration that a point charge displaces, to the relaxation energies, Huang–Rhys factors, light, barriers and cross-sections. Cross-sections follow Alkauskas, Yan and Van de Walle (Phys. Rev. B 90, 075202), on each method's anharmonic curves. All take HSE06's electron–phonon coupling with the bands within 26 meV of the edge, uncorrected for the cell's charge, and a point charge's Sommerfeld factor at HSE06's harmonic mean mass. That analysis is by our own code. There is no spin–orbit coupling, dispersion term, vibrational entropy or narrowing of the gap by vibrations.", "lab_check": {"result": "This kind missed most of the marks that were set before it was compared with measurements. Only its levels passed. The figures are HSE06's, mostly for Si, Ge and GaN, and no gate oxide or silicon nitride was checked.", "levels": "Passed in HSE06 and DD-r²SCAN, and missed in the other two. 55 of 57 were found, and missed by 0.13 eV on average (10% of the gap), and by up to 0.67. DD-r²SCAN's missed by 0.13, HISS's by 0.18 and r²SCAN's by 0.28. Differences within a host missed by 0.14 eV, which is 90% of their mean size, though those over 0.2 eV had the right sign in 93% of pairs. The only three in oxides (Ga₂O₃ and ZnO) were all about 0.4 eV too shallow (34 to 71% of their depth). HSE06's gaps of GaN and AlN are 8% too narrow, and the other hybrids' 5 to 16% too wide. Oxides' gaps may be further off.", "relaxation_energies": "Missed. 20 were too large by 0.17 eV on average (53% of the measured mean), as an offset and not a factor, and the other hybrids' were larger still. In GaN about 0.07 eV of that comes from how the measured ones are defined. Changes within a host were good to 28%, and those over 0.1 eV had the right sign in 96% of pairs. Ten phonon energies were 37% too low, largely as they leave out the ions beyond the cell.", "light": "Missed. All 16 energies were too low, by 0.45 eV on average (17%; DD-r²SCAN's missed by 12% and HISS's by 11%) and by up to 1.3 in ZnO, though changes over 0.2 eV within a host all had the right sign. Ten widths in GaN were within 11% on average, but their order was unreliable.", "cross_sections": "Missed badly. 30 of 44 got a value. The 16 that release under three times their relaxation energy were off by a median factor of 10, and by up to 10⁵. The other 14 were off by a median factor of about 6,000, and by up to 10¹⁰ or more, nearly all too low, as were all 7 at attractive centres.", "barriers": "Missed. The cross-sections' own had a value for only 11, which missed by 0.02 eV on average, or as much as their size. Of the 16 classical barriers on the curves, 8 were under 0.1 eV, and the rest were 0.12 to 2.3 eV. So a high barrier or a small cross-section here doesn't show that the real capture is slow."}, "known_error": "A random sample, of 69 levels of 25 defects, was repeated in HSE06 in a cell about twice as large, at one k-point. In gaps over 2 eV the levels moved by 0.3% of the gap on average, the relaxation energies by 1.5% of their mean and the barriers by 5% of theirs. In narrower gaps those were 1.3%, 7% and 27%, the last mostly in a few cases. Cross-sections typically moved under twofold, but at worst by over 10⁵ (in Ge). By the later, fuller set of those repeats, about one in nine distances between the minima, and one in seven Huang–Rhys factors, moved by 10% or more. Searching 26 crossings in all coordinates changed their barriers by about 20% of their mean, and lowered 5 by over 0.1 eV. In a small cell, VASP's HSE06 repeated 172 sums of the two relaxation energies to 0.3% of their mean in the wider gaps, and to 0.5% in the narrower. In one more it ended in another electronic state, and was 55% higher. A barrier that rests on an extended curve is rough. Searching 61 defects again, with three times the random moves, found a lower state at 7 of their 183 stable charges (4%).", "definitions": "Q is the mass-weighted distance along the straight line from the higher charge's minimum (x = 0) to the lower's (x = 1). A charge's relaxation energy is its energy at the other's structure above its own minimum. Its phonon energy is from the cell's curvature along Q about that minimum, and its Huang–Rhys factor counts the phonons in its relaxation. A barrier on the curves is the least classical energy at which the two states meet, with the carrier at its band's edge. Tunnelling or a crossing off the line can make a real activation energy far lower, and a repulsive centre's field adds to it. Marcus's is (released − λ)²/4λ, for the mean relaxation energy λ, where the two are within twofold. A capture is inverted if it releases more than the final charge's relaxation energy. Light's energies are vertical ones, between the level and that band's edge. They're given where they lie in the gap and both charges keep the carrier on the defect, and don't show that it glows. A width is at half height, for a Gaussian. It takes one vibration along the line for all those in the cell, and so is narrower than they would give wherever soft and stiff ones both take part. A cross-section is for direct capture by many phonons alone, into one final structure, and is the coefficient over √(3kT/m), with the density-of-states mass. It leaves out capture through excited or hydrogen-like states, other vibrations, Auger capture and light, so a real one can be far larger. The carrier is taken to be in its band, though many oxides trap holes by themselves. A host's atom between the sites, with an empty site beside it, has sometimes just swung aside by about 1 Å, with its bonds whole. A small v is a vacancy.", "notes_with_values_in_HSE06_unless_they_name_another_method": ["In this host HSE06 traps a hole with no defect, about 0.12 eV from its band's edge. So a defect binds one only by as much as its level is deeper than that.", "Some of these results are doubtful; see the notes after them."], "band_gap_eV": {"HSE06": 2.6, "DD-r²SCAN": 3.52, "HISS": 3.55, "r²SCAN": 1.67}, "level_above_valence_band_eV": {"HSE06": 0.81, "DD-r²SCAN": 1.32, "HISS": 1.27, "r²SCAN": 0.28}, "distance_between_the_minima_u½Å": {"HSE06": 2.37, "DD-r²SCAN": 2.55, "HISS": 2.75, "r²SCAN": 1.95}, "longest_move_of_an_atom_Å": {"HSE06": 0.15, "DD-r²SCAN": 0.14, "HISS": 0.15, "r²SCAN": 0.15}, "part_of_each_relaxation_energy_from_ions_beyond_the_cell_eV": 0.22, "states": [{"charge": 1, "net_spin_μB": 1, "structure_in_HSE06": "One N lies 0.37 Å from a 4-fold site of O, with 1 H at 1.02 Å, 4 In at 2.23 to 2.66 Å and 2 O at 2.60 to 2.68 Å. One H lies between the sites, with 1 N at 1.02 Å and 1 O at 1.94 Å. Those two atoms are 1.02 Å apart.", "relaxation_is_a_rough_one_from_an_extended_curve_in": "r²SCAN", "relaxation_energy_eV": {"HSE06": 0.74, "DD-r²SCAN": 0.85, "HISS": 0.96, "r²SCAN": 0.52}, "phonon_energy_meV": {"HSE06": 29, "DD-r²SCAN": 29, "HISS": 29, "r²SCAN": 27}, "Huang_Rhys_factor": {"HSE06": 21.0, "DD-r²SCAN": 25.0, "HISS": 29.0, "r²SCAN": 14.0}}, {"charge": 0, "net_spin_μB": 0, "structure_in_HSE06": "One N lies on a 4-fold site of O, with 1 H at 1.02 Å, 4 In at 2.16 to 2.50 Å and 1 O at 2.80 Å. One H lies between the sites, with 1 N at 1.02 Å, 1 O at 2.01 Å and 2 In at 2.28 to 2.40 Å. Those two atoms are 1.02 Å apart.", "relaxation_energy_eV": {"HSE06": 0.96, "DD-r²SCAN": 1.08, "HISS": 1.2, "r²SCAN": 0.71}, "phonon_energy_meV": {"HSE06": 34, "DD-r²SCAN": 34, "HISS": 34, "r²SCAN": 33}, "Huang_Rhys_factor": {"HSE06": 25.0, "DD-r²SCAN": 28.0, "HISS": 32.0, "r²SCAN": 18.0}}], "electron_capture": {"reaction": "N_O–H_i(+1) + e⁻ → N_O–H_i(0)", "centre": "attractive", "energy_released_eV": {"HSE06": 1.8, "DD-r²SCAN": 2.2, "HISS": 2.28, "r²SCAN": 1.39}, "Marcus's_barrier_eV": {"HSE06": 0.26, "DD-r²SCAN": 0.4, "HISS": 0.33, "r²SCAN": 0.25}, "emitted_light_eV": {"HSE06": 0.83, "DD-r²SCAN": 1.13, "HISS": 1.08, "r²SCAN": 0.68}, "its_width_at_0_K_eV": {"HSE06": 0.49, "DD-r²SCAN": 0.51, "HISS": 0.52, "r²SCAN": 0.44}, "absorbed_light_that_frees_the_carrier_eV": {"HSE06": 2.54, "DD-r²SCAN": 3.05, "HISS": 3.24}, "doubts_on_the_cross_section": "With the coupling at N_O–H_i(+1) instead, HSE06 gives 6.8e-21 cm². An attractive centre often captures much faster through its hydrogen-like states.", "direct_multiphonon_cross_section_at_300_K_cm²": {"HSE06": 4.3e-17, "DD-r²SCAN": 3.1e-18, "HISS": 8.8e-18, "r²SCAN": 7.5e-17}, "its_range_among_the_hybrids_in_decades": 1.1, "in_HSE06": {"coupling_eV_per_u½Å": 0.0063, "coupling_taken_at": "N_O–H_i(0)", "Sommerfeld_factor_at_300_K": 7.3, "coefficient_at_300_K_cm³_per_s": 1.1e-09, "cross_section_cm²": {"150 K": 2.1e-17, "450 K": 7.6e-17}, "its_activation_energy_near_300_K_eV": 0.04}}, "hole_capture": {"reaction": "N_O–H_i(0) + h⁺ → N_O–H_i(+1)", "centre": "neutral", "energy_released_eV": {"HSE06": 0.81, "DD-r²SCAN": 1.32, "HISS": 1.27, "r²SCAN": 0.28}, "barrier_rests_on_an_extended_curve_in": "HSE06 and r²SCAN", "barrier_on_the_curves_eV": {"HSE06": 0.0, "HISS": 0.03, "r²SCAN": 0.03}, "Marcus's_barrier_eV": {"HSE06": 0.0, "DD-r²SCAN": 0.03, "HISS": 0.01, "r²SCAN": 0.05}, "emitted_light_eV": {"HSE06": 0.07, "DD-r²SCAN": 0.46, "HISS": 0.3}, "absorbed_light_that_frees_the_carrier_eV": {"HSE06": 1.77, "DD-r²SCAN": 2.39, "HISS": 2.47, "r²SCAN": 0.99}, "direct_multiphonon_cross_section_at_300_K_cm²": {"HSE06": 4.5e-15, "DD-r²SCAN": 5.3e-16, "HISS": 2.5e-15, "r²SCAN": 9.9e-16}, "its_range_among_the_hybrids_in_decades": 0.9, "in_HSE06": {"coupling_eV_per_u½Å": 0.01, "coupling_taken_at": "N_O–H_i(+1)", "Sommerfeld_factor_at_300_K": 1.0, "coefficient_at_300_K_cm³_per_s": 2.4e-08, "cross_section_cm²": {"150 K": 6.9e-15, "450 K": 3.4e-15}, "its_activation_energy_near_300_K_eV": -0.02}}, "agreement_between_methods": {"the_level_lies": {"in the gap's lower half": "HSE06, DD-r²SCAN, HISS and r²SCAN"}, "the_lower_barrier_on_the_curves_is": {"the hole's": "HSE06, DD-r²SCAN, HISS and r²SCAN"}, "the_electron's_capture_is": {"inverted": "HSE06, DD-r²SCAN, HISS and r²SCAN"}, "the_hole's_capture_is": {"inverted": "HSE06, DD-r²SCAN and HISS", "not inverted": "r²SCAN"}, "range_of_λ_among_the_hybrids_as_percent_of_its_mean": 24}, "atoms_in_HSE06": {"orbital_that_takes_the_carrier": "By Löwdin's projections at x = 0.5 and one k-point, which can make like atoms differ, it has 46% on N1 (mostly p), 13% on O4 (mostly p), 10% on O1 (mostly p) and 5% on O5 (mostly p), and 2% on the half of the atoms that is furthest from the defect.", "bonds_and_near_distances_that_change_most_Å_from_+1_to_0": ["N1–O4 2.60 → 2.82", "In4–N1 2.664 → 2.496", "In3–N1 2.320 → 2.163", "In3–O1 2.134 → 2.210", "In6–O1 2.265 → 2.195", "In8–O4 2.170 → 2.110", "In7–O5 2.257 → 2.199"], "columns": "atom | place at x = 0, in Å from the defect's middle | move to x = 1, in Å | moments at x = 0 and 1, in μB | Bader charges likewise", "nearest_atoms": ["N1 | -0.25 -0.30 0.33 | -0.14 -0.03 0.04 | 0.54 0.00 | -1.18 -1.50", "H1 | 0.25 0.30 -0.33 | -0.13 -0.02 0.05 | 0.02 0.00 | 0.40 0.37", "O1 | -0.54 1.46 -1.67 | 0.02 0.06 -0.06 | 0.09 0.00 | -1.28 -1.32", "In1 | 0.87 0.57 2.05 | -0.02 -0.06 -0.07 | 0.01 0.00 | 1.94 1.93", "In2 | 0.89 -2.12 -0.29 | -0.04 0.08 0.06 | 0.01 0.00 | 1.94 1.92", "In3 | -2.17 0.56 -0.63 | 0.05 -0.04 0.04 | 0.04 0.00 | 1.93 1.92", "O2 | 1.82 -0.90 -1.78 | 0.00 0.01 0.00 | 0.00 0.00 | -1.31 -1.32", "O3 | 1.82 1.96 0.63 | 0.00 0.00 -0.02 | 0.00 0.00 | -1.31 -1.32", "O4 | 2.21 -0.82 1.00 | 0.11 0.00 0.00 | 0.16 0.00 | -1.25 -1.32", "In4 | -1.73 -1.73 2.02 | 0.00 0.04 -0.05 | 0.00 0.00 | 1.97 1.97", "In5 | 3.04 0.53 -0.58 | 0.01 -0.01 0.01 | 0.00 0.00 | 1.97 1.97", "O5 | -3.15 -0.91 0.62 | -0.12 -0.02 0.03 | 0.04 0.00 | -1.29 -1.31", "In6 | -1.72 2.72 -3.13 | 0.01 0.00 0.01 | 0.00 0.00 | 1.97 1.97", "In7 | -4.24 0.53 1.98 | -0.02 -0.01 -0.01 | 0.00 0.00 | 1.98 1.98", "In8 | 3.37 -2.37 1.97 | 0.02 0.01 -0.01 | 0.01 0.00 | 1.97 1.97"]}, "curves_in_HSE06": {"columns": "x | Q in u½Å | the cell's energy in eV above its own minimum, of N_O–H_i(+1) | of N_O–H_i(0). Brackets mark a point that the curve leaves out, as one charge's electrons are changing their state there or before it, and a dash one that wasn't obtained.", "points": ["-2.12 | -5.02 | 2.596 | –", "-1.56 | -3.69 | 1.401 | (4.158)", "-1.03 | -2.44 | 0.605 | 2.856", "-0.51 | -1.20 | 0.145 | 1.641", "0.00 | 0.00 | 0.000 | 0.741", "0.25 | 0.59 | 0.034 | 0.421", "0.50 | 1.18 | 0.135 | 0.189", "0.75 | 1.78 | 0.298 | 0.048", "1.00 | 2.37 | 0.517 | 0.000", "1.43 | 3.39 | (0.987) | 0.145", "1.87 | 4.43 | (1.471) | 0.608", "2.31 | 5.46 | – | 1.410", "2.75 | 6.53 | – | 2.613"]}, "host_crystal": {"primitive_cell_Å": ["5.0785 5.0785 5.0785", "5.0785 -5.0785 -5.0785", "-5.0785 5.0785 -5.0785"], "supercell_matrix": [[-1, 1, 0], [-1, -1, -2], [-1, -2, -1]], "nearest_image_Å": 14.4, "means_over_directions_in_r²SCAN": {"optical_permittivity": 4.31, "static_permittivity": 10.5, "mean_longitudinal_optical_phonon_meV": 70}, "masses_of_one_band_and_valley_in_HSE06": {"electron": {"density_of_states": 0.22, "harmonic_mean": 0.22}, "hole": {"density_of_states": 5.0, "harmonic_mean": 4.4}}}, "notes_on_the_results": {"notes_with_values_in_HSE06_unless_they_name_another_method": ["This N_O–H_i(+1) lies 0.09 eV above the lowest that was found at that charge, and so is metastable. The level between the two charges' lowest states is at 0.90 eV from the valence band's edge.", "N_O–H_i(+1) is never the lowest charge (a negative U), by at least 0.20 eV: +3 and 0 are equal at 1.11 eV from the valence band's edge."]}, "run_times": ["HSE06 relaxation and search for lower electronic states in our DFT code, 4 runs (161 atoms): 24 to 33 s each on one H100.", "HSE06 in our DFT code: both charges' relaxations, the points of both curves, and the searches for lower electronic states (161 atoms): 205 s on one H100.", "HSE06 relaxation of the perfect supercell, and band edges in the primitive cell, in our DFT code (160 atoms): 18 s on one H200.", "HSE06 electron–phonon couplings with the band edges in our DFT code (161 atoms): 242 s on one H100.", "DD-r²SCAN in our DFT code: both charges' relaxations, the points of both curves, and the searches for lower electronic states (161 atoms): 284 s on one H100.", "DD-r²SCAN relaxation of the perfect supercell, and band edges in the primitive cell, in our DFT code (160 atoms): 17 s on one H100.", "HISS in our DFT code: both charges' relaxations, the points of both curves, and the searches for lower electronic states (161 atoms): 381 s on one H100.", "HISS relaxation of the perfect supercell, and band edges in the primitive cell, in our DFT code (160 atoms): 38 s on one H200.", "r²SCAN in our DFT code: both charges' relaxations, the points of both curves, and the searches for lower electronic states (161 atoms): 1,116 s on 32 vCPUs (AMD EPYC 9755).", "r²SCAN relaxation of the perfect supercell, and band edges in the primitive cell, in our DFT code (160 atoms): 28 s on 32 vCPUs (AMD EPYC)."]}